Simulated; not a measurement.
{"formula": "CrPd8Au2", "space_group": "C2/m", "property": "magnetic ground state among collinear orders", "method": {"name": "r²SCAN", "program": "dft", "known_error": "On metals of V to Ni other than oxides and halides in our tests, it told rightly whether a magnet has a net moment or is an antiferromagnet in 82 of 96, made strong magnets' net moments 14% too large on average, and gave moments to 13 of 22 that have no magnetic order. Its competing phases and elements may have used any of our builds. Put on one zero, their energies agreed within 0.13 meV per atom in nine of ten, but about one magnetic run in fifty ended in another state."}, "notes": ["The moments are spins alone, and a site's is that within a sphere whose radius is about 0.4 of its atom's shortest bond.", "A label such as Pd1 counts that element's sites, in the structure's order.", "The values with spin–orbit coupling rest on a further run, with no atom moved and the spins started along c. All the others leave it out.", "The polarisation is averaged over about 0.1 eV.", "Moments that are too large can reverse the polarisation's sign, as they do in iron.", "r²SCAN puts the magnetic metals Cr, Fe and Co too low in energy beside many of their compounds, so one that has been made can seem unstable, most of all where that element is among its competing phases.", "In our tests r²SCAN made most magnetic metals' net moments too large, a few by over half. A weak moment can be several times too large, and even a large one may not be real."], "caution": "Some of these results are doubtful; see the notes after them.", "values": {"magnetic_order": "ferromagnetic", "kind_of_order_is_decided_in_this_method": false, "net_moment_μB_per_formula_unit": 2.59, "magnetisation_T": 0.18, "site_moments_μB": {"Cr": 3.21, "Pd1": -0.11, "Pd2": -0.11, "Pd3": -0.11, "Pd4": -0.12}, "spin_polarisation_at_fermi_level_percent": 49, "with_spin_orbit": {"sizes_of_spin_moments_μB": {"Cr": 3.21, "Pd": 0.12}, "net_spin_moment_μB_per_formula_unit": 2.56}, "without_it_on_the_same_k_points": {"sizes_of_spin_moments_μB": {"Cr": 3.21, "Pd": 0.14}, "net_spin_moment_μB_per_formula_unit": 2.4}, "list_of_orders": [{"order": "parallel spins", "energy_meV_per_magnetic_atom": 0}, {"order": "spins opposed in all of the Cr–Cr pairs at 3.95 Å, all at 6.25 Å and half at 7.36 Å", "energy_meV_per_magnetic_atom": 0.3}, {"order": "spins opposed in none of the Cr–Cr pairs at 3.95 Å, none at 6.25 Å and all at 7.36 Å", "energy_meV_per_magnetic_atom": 2.0}, {"order": "spins opposed in all of the Cr–Cr pairs at 3.95 Å, none at 6.25 Å and half at 7.36 Å", "energy_meV_per_magnetic_atom": 3.4}]}, "structure": {"cell": {"a": 14.181, "b": 3.947, "c": 6.248, "beta": 105.7}, "sites": [["Cr", "2a", 0, 0, 0], ["Pd", "4i", 0.0874, 0, 0.4444], ["Pd", "4i", 0.1785, 0, 0.9087], ["Pd", "4i", 0.3683, 0, 0.8272], ["Pd", "4i", 0.4555, 0, 0.2719], ["Au", "4i", 0.2737, 0, 0.3609]], "relaxed_in": "r²SCAN", "starting_structure": "a calculated one from the Alexandria database"}, "ground_state": {"method": "r²SCAN", "program": "dft", "energy_above_hull_meV_per_atom": 9}, "notes_on_the_results": {"notes": ["By their coarse meshes of k-points, the list's energies can be several meV off.", "The magnetic order is undecided, since the lowest states are too close to rank with confidence. One of them has opposed spins and no net moment, and the values are for another.", "This is the lowest state found from seven collinear starts. The list's distances and energies, per Cr, are from rougher runs with fewer k-points, on the structure relaxed from parallel spins. With the two compared states relaxed and with the full k-points, the best other state lies 1.5 meV per Cr higher. The list leaves out further states, from +8.2 up."]}}